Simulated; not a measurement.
{"series": "Core levels after a step on bare Co(0001): BL₃ dissociates at its bond to L", "what_changes": "the ligand L", "about": "These values are gathered from the members' own records, and the series may have further members that aren't given here. A pair of members is compared in the methods that have both. The methods disagree on it if two put it in opposite orders, each by more than any stated margin, and it's otherwise too close to tell if one is within that margin. Signs are counted likewise. A percentage is null where the mean size is within the margin. Agreement between methods doesn't show that they're right.", "quantities": [{"quantity": "B 1s binding energy from the Fermi level, in eV", "methods_and_checks": ["Plane-wave PAW DFT in VASP 6.6.1, as the difference of total energies with and without a core hole, corrected on a surface for the hole's periodic images. Each functional takes the same structure, which r²SCAN+rVV10 in our DFT code relaxed, mostly from a learned potential's proposal. Each element's binding energies are tied to one measured line, so the functionals' agreement on their size shows little, and it's their changes between members that test them. The runs have a frozen core, and on our test molecules r²SCAN's 2p shifts of Al, Si, P and S were on average 6 to 7% larger than all-electron PySCF's, by up to 0.6 eV, and some metals' were off by as large a share or more. A small shift whose initial- and final-state parts nearly cancel can be off by a larger one. A member with unlike atoms of an element gives the sort that its note names. Unless the quantity names an element, that atom can be of another element from one member to the next, as the one that binds comes first. Outside metals each face has its own zero, its vacuum level, so a change of binding energy between faces includes that of their potentials, and spectra wouldn't show it as it stands. Members can differ in their site and coverage, and their own records have the known errors."], "members": [{"member": "Cl", "note": "1s of B in BCl2, bonded to 2 Cl, and to 3 Co of the surface; its sort is unchecked against measurements", "r²SCAN": 190.23, "RPBE": 190.59, "PBEsol": 190.58}, {"member": "H (monomer)", "note": "1s of B in BH2, bonded to 2 H, and to 3 Co of the surface; its sort is unchecked against measurements", "r²SCAN": 188.03, "RPBE": 188.47, "PBEsol": 188.42}], "agreement": {"margin": 0.1, "all methods": {"on_each_member's_sign": {"agree": 2, "disagree": 0}, "on_each_pair's_order": {"agree": 1, "disagree": 0}}, "RPBE against r²SCAN": {"on_each_member's_sign": {"agree": 2, "disagree": 0}, "on_each_pair's_order": {"agree": 1, "disagree": 0}, "mean_difference": 0.4, "mean_absolute_difference_as_percent_of_the_mean_size": 0.2, "mean_absolute_difference_in_changes_between_members_as_percent_of_their_mean_size": 3.6}, "PBEsol against r²SCAN": {"on_each_member's_sign": {"agree": 2, "disagree": 0}, "on_each_pair's_order": {"agree": 1, "disagree": 0}, "mean_difference": 0.37, "mean_absolute_difference_as_percent_of_the_mean_size": 0.2, "mean_absolute_difference_in_changes_between_members_as_percent_of_their_mean_size": 1.8}}}, {"quantity": "shift from the substrate's own line, of a surface atom that the species has changed, in eV", "methods_and_checks": ["Plane-wave PAW DFT in VASP 6.6.1, as the difference of total energies with and without a core hole, corrected on a surface for the hole's periodic images. Each functional takes the same structure, which r²SCAN+rVV10 in our DFT code relaxed, mostly from a learned potential's proposal. Each element's binding energies are tied to one measured line, so the functionals' agreement on their size shows little, and it's their changes between members that test them. The runs have a frozen core, and on our test molecules r²SCAN's 2p shifts of Al, Si, P and S were on average 6 to 7% larger than all-electron PySCF's, by up to 0.6 eV, and some metals' were off by as large a share or more. A small shift whose initial- and final-state parts nearly cancel can be off by a larger one. A member with unlike atoms of an element gives the sort that its note names. Unless the quantity names an element, that atom can be of another element from one member to the next, as the one that binds comes first. Outside metals each face has its own zero, its vacuum level, so a change of binding energy between faces includes that of their potentials, and spectra wouldn't show it as it stands. Members can differ in their site and coverage, and their own records have the known errors."], "members": [{"member": "Cl", "note": "2p3/2 of surface Co bonded to 9 Co, and to B and Cl of the species; its own record has a doubt; its sort is unchecked against measurements", "r²SCAN": -0.03, "RPBE": -0.07, "PBEsol": -0.08}, {"member": "H (monomer)", "note": "2p3/2 of surface Co bonded to H and 9 Co, and to B of the species; its own record has a doubt; its sort is unchecked against measurements", "r²SCAN": -0.05, "RPBE": -0.09, "PBEsol": -0.12}], "agreement": {"margin": 0.1, "all methods": {"on_each_member's_sign": {"agree": 0, "disagree": 0, "too_close_to_tell": 2}, "on_each_pair's_order": {"agree": 0, "disagree": 0, "too_close_to_tell": 1}}, "RPBE against r²SCAN": {"on_each_member's_sign": {"agree": 0, "disagree": 0, "too_close_to_tell": 2}, "on_each_pair's_order": {"agree": 0, "disagree": 0, "too_close_to_tell": 1}, "mean_difference": -0.04, "mean_absolute_difference_as_percent_of_the_mean_size": null, "mean_absolute_difference_in_changes_between_members_as_percent_of_their_mean_size": null}, "PBEsol against r²SCAN": {"on_each_member's_sign": {"agree": 0, "disagree": 0, "too_close_to_tell": 2}, "on_each_pair's_order": {"agree": 0, "disagree": 0, "too_close_to_tell": 1}, "mean_difference": -0.06, "mean_absolute_difference_as_percent_of_the_mean_size": null, "mean_absolute_difference_in_changes_between_members_as_percent_of_their_mean_size": null}}}]}